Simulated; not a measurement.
{"formula": "SrCa2Mg", "space_group": "P4mm", "property": "Bader charges", "method": {"name": "r²SCAN, with Bader's analysis of the density", "program": "our DFT code", "known_error": "In our tests on over 100 crystals, our DFT code's and VASP's mean charges of an element differed by 0.01 e in the median, and by about 0.3 e at most, in perchlorates, where our DFT code's match a calculation with all the electrons."}, "notes": ["Sites are numbered by element in the order of the structure's list, and are given only where an element's atoms differ by 0.05 e or more.", "A Bader charge is not an oxidation state: in a salt it's usually smaller, and in an alloy it also counts how the atoms share the space.", "Our own script averages the atoms' charges, and gives any maximum of the density on a bond between two like atoms of a non-metal or metalloid to those atoms.", "Electrons between the atoms, as in an electride, count as an atom's unless the density has a maximum there."], "values": {"mean_charges_e": {"Sr": 1.03, "Ca": 0.38, "Mg": -1.79}, "charges_of_unlike_sites_e": {"Ca1": 0.98, "Ca2": -0.22}, "mean_basin_volumes_Å3": {"Sr": 29.1, "Ca": 37.4, "Mg": 57.7}}, "structure": {"cell": {"a": 4.092, "c": 9.642}, "sites": [["Sr", "1a", 0, 0, 0], ["Ca", "1a", 0, 0, 0.4193], ["Ca", "1b", 0.5, 0.5, 0.6918], ["Mg", "1b", 0.5, 0.5, 0.2291]], "relaxed_in": "r²SCAN", "starting_structure": "a calculated one from the Alexandria database"}, "ground_state": {"method": "r²SCAN", "program": "our DFT code", "energy_above_hull_meV_per_atom": 32, "magnetic_order": "none"}, "run_times": {"this_property": ["Our DFT code, r²SCAN single point with Bader charges (4 atoms, 1,280 k-points): 22 s on 4 vCPUs (AMD EPYC)."]}}